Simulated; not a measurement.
{"formula": "NiPtCuZn", "space_group": "F-43m", "property": "Bader charges", "method": {"name": "r²SCAN, with Bader's analysis of the density", "program": "our DFT code", "known_error": "In our tests on over 100 crystals, our DFT code's and VASP's mean charges of an element differed by 0.01 e in the median, and by about 0.3 e at most, in perchlorates, where our DFT code's match a calculation with all the electrons."}, "notes": ["A Bader charge is not an oxidation state: in a salt it's usually smaller, and in an alloy it also counts how the atoms share the space.", "Our own script averages the atoms' charges, and gives any maximum of the density on a bond between two like atoms of a non-metal or metalloid to those atoms.", "Electrons between the atoms, as in an electride, count as an atom's unless the density has a maximum there.", "The values leave out spin–orbit coupling."], "values": {"mean_charges_e": {"Ni": 0.09, "Pt": -0.83, "Cu": 0.22, "Zn": 0.52}, "mean_basin_volumes_Å3": {"Ni": 11.4, "Pt": 18.2, "Cu": 10.5, "Zn": 10.2}}, "structure": {"cell": {"a": 5.862}, "sites": [["Ni", "4a", 0, 0, 0], ["Pt", "4b", 0.5, 0.5, 0.5], ["Cu", "4c", 0.25, 0.25, 0.25], ["Zn", "4d", 0.75, 0.75, 0.75]], "relaxed_in": "r²SCAN", "starting_structure": "a calculated one from the Open Quantum Materials Database"}, "ground_state": {"method": "r²SCAN", "program": "our DFT code", "energy_above_hull_meV_per_atom": 61, "magnetic_order": "none"}, "run_times": {"this_property": ["Our DFT code, r²SCAN single point with Bader charges (4 atoms, 16×16×16 k-mesh): 19 s on 4 vCPUs (AMD EPYC)."]}}